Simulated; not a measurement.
{"formula": "Ba2FeNbO6", "space_group": "P-3m1", "property": "relaxed structure and formation energy", "method": {"name": "r²SCAN+U (U = 2.5 eV on Fe)", "program": "dft", "known_error": "On oxides and halides with a U in our tests, it missed measured formation enthalpies by 0.03 eV per atom and volumes by 1% on average. Its competing phases and elements may have used any of our builds. Put on one zero, their energies agreed within 0.13 meV per atom in nine of ten, but about one magnetic run in fifty ended in another state."}, "notes": ["A learned potential took the relaxation's first steps, and DFT finished it. No distortion of lower symmetry was looked for, except any that an order of spins or orbitals brings, so the crystal may be unstable against one.", "The hull is built from a list of measured and predicted phases of these elements, in the same method. Most of those were relaxed by a learned potential and then loosely by DFT, which in a few left the potential's cell as it was.", "The energies of the metals with a U, and of O₂, F₂ and Cl₂, each have a shift that is fitted to measured formation enthalpies.", "A label such as Ba1 counts that element's sites, in the structure's order.", "The formation energy is relative to bcc Ba, Fe's fitted energy, bcc Nb and O₂'s fitted energy.", "The relaxed crystal is itself among the listed phases, one from the Materials Project.", "In our tests on oxides, the gap in r²SCAN with a U missed measured ones by 0.5 eV on average, and was about as often too wide as too narrow.", "r²SCAN+U can choose the wrong magnetic order, or give one to a crystal that really has none."], "caution": "Some of these results are doubtful; see the notes after them.", "values": {"formation_energy_eV_per_atom": -2.909, "energy_above_hull_meV_per_atom": 22, "band_gap_eV": 2.11, "gap_is_direct": false, "least_direct_gap_eV": 2.18, "density_g_per_cm3": 6.23, "volume_Å3_per_atom": 13.84, "magnetic_order": "ferrimagnetic", "kind_of_order_is_decided_in_this_method": false, "net_moment_μB_per_formula_unit": 1.67, "dimensions_of_bonding": 3, "is_polar": false, "nearest_neighbours_Å": {"Nb–O": 1.97, "Fe–O": 1.98, "Ba–O": 2.8}, "neighbours": {"Ba1 and Ba2": "12 O at 2.84 to 3.02 Å", "Ba3": "12 O (3 at 2.80, 6 at 2.92 and 3 at 3.11 Å) [BaO₁₂ cuboctahedron]", "Fe1 and Fe2": "6 O at 1.98 to 2.11 Å [FeO₆ octahedron, angles 78 to 97°]", "Nb1 and Nb2": "6 O at 1.97 to 2.01 Å [NbO₆ octahedron, angles 82 to 94°]", "O1, O2 and O3": "1 Fe at 1.98 to 2.11 Å, 1 Nb at 1.97 to 2.01 Å (Fe–O–Nb 84 to 178°) and 4 Ba at 2.80 to 3.11 Å"}, "shortest_distances_of_other_pairs_Å": {"Fe–Nb": 2.76, "Ba–Fe": 3.42, "Ba–Nb": 3.46, "Ba–Ba": 3.96}, "lowest_mixture_of_other_formulas": [{"formula": "Ba5Nb4O15", "space_group": "P-3m1", "share_of_atoms": 0.6, "formation_energy_eV_per_atom": -3.303, "structure_is_from": "the Materials Project"}, {"formula": "Ba2Fe2O5", "space_group": "P2_1/c", "share_of_atoms": 0.225, "formation_energy_eV_per_atom": -2.365, "structure_is_from": "the Materials Project"}, {"formula": "BaFe2O4", "space_group": "Cmc2_1", "share_of_atoms": 0.175, "formation_energy_eV_per_atom": -2.172, "structure_is_from": "the Materials Project"}], "energy_above_that_mixture_meV_per_atom": -15}, "structure": {"cell": {"a": 5.809, "c": 14.207}, "sites": [["Ba", "2c", 0, 0, 0.2493], ["Ba", "2d", "1/3", "2/3", 0.0949], ["Ba", "2d", "1/3", "2/3", 0.3978], ["Fe", "1a", 0, 0, 0], ["Fe", "2d", "1/3", "2/3", 0.6498], ["Nb", "1b", 0, 0, 0.5], ["Nb", "2d", "1/3", "2/3", 0.844], ["O", "6i", 0.1625, 0.8375, 0.5804], ["O", "6i", 0.1674, 0.8326, 0.9181], ["O", "6i", 0.4854, 0.5146, 0.7519]], "relaxed_in": "r²SCAN+U (U = 2.5 eV on Fe)", "before_relaxation": {"source": "a calculated one from the Alexandria database", "space_group": "P-3m1", "cell": {"a": 5.878, "c": 14.384}, "sites": [["Ba", "2c", 0, 0, 0.2498], ["Ba", "2d", "1/3", "2/3", 0.0955], ["Ba", "2d", "1/3", "2/3", 0.3985], ["Fe", "1a", 0, 0, 0], ["Fe", "2d", "1/3", "2/3", 0.6507], ["Nb", "1b", 0, 0, 0.5], ["Nb", "2d", "1/3", "2/3", 0.8444], ["O", "6i", 0.1632, 0.8368, 0.5807], ["O", "6i", 0.1667, 0.8333, 0.9185], ["O", "6i", 0.4856, 0.5144, 0.7514]]}}, "notes_on_the_results": {"notes": ["Through its 12 O, Ba1 shares faces with 6 Ba, 4 Fe and 4 Nb, and corners with 12 Ba. Through its 12 O, Ba2 shares faces with 7 Ba, 3 Fe and 4 Nb, and corners with 9 Ba and 3 Fe. Through its 12 O, Ba3 shares faces with 7 Ba, 4 Fe and 3 Nb, and corners with 9 Ba and 3 Nb. Through its 6 O, Fe1 shares faces with 8 Ba, and corners with 6 Nb. Through its 6 O, Fe2 shares faces with 7 Ba and 1 Nb, and corners with 3 Ba and 3 Nb. Through its 6 O, Nb1 shares faces with 8 Ba, and corners with 6 Fe. Through its 6 O, Nb2 shares faces with 7 Ba and 1 Fe, and corners with 3 Ba and 3 Fe.", "The crystal lies 22 meV per atom above another structure of this formula, one from the Materials Project in space group Fm-3m. That structure has a formation energy of −2.931 eV per atom and 13.4 Å³ per atom, and is listed with 10 atoms in its primitive cell. On its own mesh of k-points, that structure's gap is 2.5 eV in r²SCAN+U (a full calculation may find another magnetic order, and a gap that differs by about 1 eV).", "The magnetic order is undecided, since the lowest states are too close to rank with confidence.", "Occupations of the d shells' natural orbitals, out of 1 for each spin, with U = 2.5 eV on Fe: Fe1, majority 1.00 × 3, 0.99 × 2 and minority 0.25 × 2, 0.09 × 3; Fe2, majority 1.00 × 3, 0.99 × 2 and minority 0.26 × 2, 0.11, 0.10 × 2.", "The band gap runs from the top of the valence bands at Γ in the majority spin to the bottom of the conduction bands at Γ in the other. The least direct gap within one spin lies at Γ."]}, "run_times": {"relaxation_and_ground_state": ["The learned potential PET-OMat, first guess at the structure, which DFT may not use (30 atoms): 11 s on 4 vCPUs (AMD EPYC).", "r²SCAN+U single point, 7 runs (30 atoms): from 20 s (36 k-points, light settings) to 40 s (36 k-points, spin-polarised) on 4 vCPUs (AMD EPYC), summing to 3.2 min.", "r²SCAN+U single point, 10 runs (spin-polarised): from 13 s (60 atoms, 16 k-points, light settings) to 53 s (60 atoms, 98 k-points) on 16 vCPUs (AMD EPYC), summing to 4.2 min.", "r²SCAN+U relaxation (30 atoms, 36 k-points, spin-polarised, 6 steps): 19 s on 16 vCPUs (AMD EPYC).", "r²SCAN+U single point with band energies, 2 runs (30 atoms, 196 k-points, spin-polarised): 44 s (bands at 14 k-points) and 57 s (bands at 33 k-points) on 16 vCPUs (AMD EPYC).", "Together these used 1.9 vCPU-hours."]}}